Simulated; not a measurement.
{"formula": "Mg6Pd16Si7", "space_group": "Fm-3m", "property": "relaxed structure and formation energy", "method": {"name": "r²SCAN", "program": "dft", "known_error": "On alloys and other crystals with few anions or none in our tests, it missed measured formation enthalpies by 0.05 eV per atom and volumes by 1.5% on average. Its competing phases and elements may have used any of our builds. Put on one zero, their energies agreed within 0.13 meV per atom in nine of ten, but about one magnetic run in fifty ended in another state."}, "notes": ["A learned potential took the relaxation's first steps, and DFT finished it. No distortion of lower symmetry was looked for, except any that an order of spins or orbitals brings, so the crystal may be unstable against one.", "The hull is built from a list of measured and predicted phases of these elements, in the same method. Most of those were relaxed by a learned potential and then loosely by DFT, which in a few left the potential's cell as it was.", "In our tests the cohesive energies of 22 transition metals missed by 0.4 eV per atom on average, and a compound carries its elements' errors in proportion.", "The states at the Fermi level are averaged over about 0.1 eV.", "A label such as Pd1 counts that element's sites, in the structure's order.", "The formation energy is relative to hcp Mg, fcc Pd (ferromagnetic in r²SCAN, unlike the real metal; the moments lower that metal by about 10 meV per Pd atom) and diamond Si.", "Our list of phases has no other structure of this formula, so none was compared."], "structure": {"cell": {"a": 12.034}, "sites": [["Mg", "24e", 0.2925, 0, 0], ["Pd", "32f", 0.1166, 0.1166, 0.1166], ["Pd", "32f", 0.3401, 0.3401, 0.3401], ["Si", "4a", 0, 0, 0], ["Si", "24d", 0, 0.25, 0.25]], "relaxed_in": "r²SCAN", "before_relaxation": {"source": "a guess, made by putting other elements into another crystal's structure, and relaxing or resizing it with learned potentials", "space_group": "Fm-3m", "cell": {"a": 12.076}, "sites": [["Mg", "24e", 0.2938, 0, 0], ["Pd", "32f", 0.1164, 0.1164, 0.1164], ["Pd", "32f", 0.3392, 0.3392, 0.3392], ["Si", "4a", 0, 0, 0], ["Si", "24d", 0, 0.25, 0.25]]}}, "values": {"formation_energy_eV_per_atom": -0.707, "energy_above_hull_meV_per_atom": 0, "cohesive_energy_eV_per_atom": 4.45, "band_gap_eV": 0.0, "states_at_fermi_level_per_eV_per_atom": 0.43, "unenhanced_sommerfeld_coefficient_mJ_per_K2_per_mol_of_atoms": 1.02, "density_g_per_cm3": 7.79, "volume_Å3_per_atom": 15.02, "magnetic_order": "none", "dimensions_of_bonding": 3, "is_polar": false, "nearest_neighbours_Å": {"Pd–Si": 2.43, "Mg–Pd": 2.78}, "neighbours": {"Mg": "8 Pd (4 at 2.78 and 4 at 2.90 Å), 4 Si at 3.05 Å and 4 Mg at 3.53 Å [1 more Si at 3.52 Å]", "Pd1": "4 Si (1 at 2.43 and 3 at 2.67 Å), 6 Pd (3 at 2.79 and 3 at 2.81 Å) and 3 Mg at 2.90 Å", "Pd2": "3 Si at 2.46 Å, 3 Mg at 2.78 Å and 6 Pd (3 at 2.79 and 3 at 3.07 Å)", "Si1": "8 Pd at 2.43 Å [cube]", "Si2": "8 Pd (4 at 2.46 and 4 at 2.67 Å) and 4 Mg at 3.05 Å [distorted icosahedron]"}, "lowest_mixture_of_other_formulas": [{"formula": "MgPd2Si", "space_group": "Cmcm", "share_of_atoms": 0.644, "formation_energy_eV_per_atom": -0.687, "structure_is_from": "OQMD"}, {"formula": "Mg2Pd5Si", "space_group": "Pbam", "share_of_atoms": 0.184, "formation_energy_eV_per_atom": -0.719, "structure_is_from": "Alexandria"}, {"formula": "Pd2Si", "space_group": "P-62m", "share_of_atoms": 0.172, "formation_energy_eV_per_atom": -0.683, "structure_is_from": "the Materials Project"}], "energy_above_that_mixture_meV_per_atom": -16}, "notes_on_the_results": {"notes": ["The relaxed crystal is itself among the listed phases, one built by analogy with a form of Mg₆Ni₁₆Si₇.", "No lower state came from starting with parallel spins."]}, "run_times": {"relaxation_and_ground_state": ["The learned potential PET-MAD, first guess at the structure, which DFT may not use (29 atoms): 11 s on 4 vCPUs (AMD EPYC).", "r²SCAN single point, 4 runs (29 atoms): from 21 s (4×4×4 k-mesh, light settings) to 43 s (4×4×4 k-mesh, spin-polarised, light settings) on 4 vCPUs (Intel Xeon), summing to 2.4 min.", "r²SCAN single point (29 atoms, 6×6×6 k-mesh): 12 s on 16 vCPUs (Intel Xeon).", "r²SCAN relaxation (29 atoms, 5×5×5 k-mesh, 5 steps): 16 s on 16 vCPUs (Intel Xeon).", "r²SCAN single point with band energies (29 atoms, 5×5×5 k-mesh, bands at 29 k-points): 17 s on 16 vCPUs (Intel Xeon).", "Together these used 22 vCPU-minutes."]}}